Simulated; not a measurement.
{"formula": "V5Fe6Ni", "space_group": "Immm", "property": "electric field gradients and quadrupole couplings", "method": {"name": "r²SCAN", "program": "our DFT code", "known_error": "In our tests on 74 crystals, none a known magnet or with a U, 83 quadrupole couplings lay typically 10% from the measured ones, but small ones can be far off, and in four salts with nearly degenerate d orbitals Fe's Mössbauer splittings were mostly 1.6 to 3 times too large."}, "notes": ["The gradients are for atoms at rest. Vzz is the tensor's principal value of largest size. A coupling is the size of eQVzz/h, for the isotope's tabulated quadrupole moment Q (Stone, IAEA, INDC(NDS)-0833, 2021). A site's number counts its element's sites in the structure's order.", "The gradient at Ni is less sure than the known error says. In our repeats of gradients over 0.3 × 10²¹ V/m² that passed our other checks, our DFT code's and VASP's sizes differed by over a quarter at 17 of 48 sites of Ni and 12 of 44 of Ir, against 4% of all others.", "The gradients are those of the magnetic state, whose order, uneven filling of the orbitals or slight distortion can give a site a gradient or an asymmetry that the structure's symmetry forbids. Where it makes a site's atoms differ, the largest is given. An NQR line leaves out the hyperfine field of that order, which would split it.", "The remaining notes are on the crystal's structure and ground state.", "r²SCAN puts the magnetic metals Cr, Fe and Co too low in energy beside many of their compounds, so one that has been made can seem unstable, most of all where that element is among its competing phases.", "r²SCAN can give a metal moments that are too large, or that the real one lacks, and can choose the wrong order."], "caution": "Some of these results are doubtful; see the notes after them.", "values": {"sites": {"V1": {"Vzz_1e21_V_per_m2": 1.8, "asymmetry": 0.75, "Vzz_axis": "along b", "isotope": "51V", "quadrupole_coupling_size_MHz": 2.26, "highest_NQR_line_MHz": 0.455}, "V2": {"Vzz_1e21_V_per_m2": -0.55, "asymmetry": 0.04, "Vzz_axis": "along b", "isotope": "51V", "quadrupole_coupling_size_MHz": 0.697, "highest_NQR_line_MHz": 0.149}, "V3": {"Vzz_1e21_V_per_m2": -0.22, "asymmetry": 0.29, "Vzz_axis": "along b", "isotope": "51V", "quadrupole_coupling_size_MHz": 0.273, "highest_NQR_line_MHz": 0.058}, "Fe1": {"Vzz_1e21_V_per_m2": 0.63, "asymmetry": 0.95}, "Fe2": {"Vzz_1e21_V_per_m2": 0.89, "asymmetry": 0.16}, "Ni": {"Vzz_1e21_V_per_m2": -1.46, "asymmetry": 0.88, "isotope": "61Ni", "quadrupole_coupling_size_MHz": 5.74, "highest_NQR_line_MHz": 3.22}}}, "structure": {"cell": {"a": 4.112, "b": 5.852, "c": 12.392}, "sites": [["V", "2a", 0, 0, 0], ["V", "4i", 0, 0, 0.3408], ["V", "4j", 0.5, 0, 0.1686], ["Fe", "4h", 0, 0.2565, 0.5], ["Fe", "8l", 0, 0.2479, 0.1681], ["Ni", "2d", 0.5, 0, 0.5]], "relaxed_in": "r²SCAN", "starting_structure": "a calculated one from the Alexandria database"}, "ground_state": {"method": "r²SCAN", "program": "our DFT code", "energy_above_hull_meV_per_atom": 100, "magnetic_order": "ferrimagnetic"}, "notes_on_the_results": {"notes": ["At V3, a coarser mesh of k-points changes the gradient by 8%.", "By Löwdin's projections, V1's d orbitals hold 3.98 electrons, and dxy + dx²−y² − (dxz + dyz)/2 − dz² is +0.05, with z along the axis of Vzz; V2's d orbitals hold 3.95 electrons, and dxy + dx²−y² − (dxz + dyz)/2 − dz² is −0.04, with z along the axis of Vzz; V3's d orbitals hold 3.98 electrons, and dxy + dx²−y² − (dxz + dyz)/2 − dz² is −0.01, with z along the axis of Vzz. These counts move charge from anions to cations, so they compare only between sites with like neighbours, and to about 0.03 electron. A positive imbalance makes Vzz more positive, but uneven p orbitals, which aren't counted, often outweigh it.", "At Fe1, Fe2 and Ni, a coarser mesh of k-points may change the gradient by up to a quarter, or by 0.04 × 10²¹ V/m² where it is small.", "Where the asymmetry is near 1, Vzz's sign and axis say little."]}, "run_times": {"this_property": ["Our DFT code, r²SCAN single point with electric field gradients, 2 runs (12 atoms, spin-polarised): 39 s (576 k-points) and 84 s (1,280 k-points) on 16 vCPUs (AMD EPYC).", "Our DFT code, r²SCAN single point (12 atoms, 576 k-points, spin-polarised): 55 s on 16 vCPUs (AMD EPYC).", "Together these used 47 vCPU-minutes."]}}